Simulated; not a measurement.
{"formula": "CoIn2Se4", "space_group": "I-4", "property": "Bader charges", "method": {"name": "r²SCAN+rVV10, with Bader's analysis of the density", "program": "our DFT code", "known_error": "In our tests on over 100 crystals, our DFT code's and VASP's mean charges of an element differed by 0.01 e in the median, and by about 0.3 e at most, in perchlorates, where our DFT code's match a calculation with all the electrons."}, "notes": ["A Bader charge is not an oxidation state: in a salt it's usually smaller, and in an alloy it also counts how the atoms share the space.", "Our own script averages the atoms' charges, and gives any maximum of the density on a bond between two like atoms of a non-metal or metalloid to those atoms.", "The remaining notes are on the crystal's structure and ground state.", "Without a U, the gap in r²SCAN+rVV10 of a compound with moments on an open d shell can be several times too narrow.", "r²SCAN+rVV10 can choose the wrong magnetic order, or give one to a crystal that really has none."], "structure": {"cell": {"a": 5.678, "c": 11.494}, "sites": [["Co", "2a", 0, 0, 0], ["In", "2b", 0, 0, 0.5], ["In", "2c", 0, 0.5, 0.25], ["Se", "8g", 0.2111, 0.2591, 0.8704]], "relaxed_in": "r²SCAN+rVV10", "starting_structure": "a calculated one from the Alexandria database"}, "values": {"mean_charges_e": {"Co": 0.79, "In": 1.11, "Se": -0.75}, "mean_basin_volumes_Å3": {"Co": 14.4, "In": 20.8, "Se": 32.3}}, "ground_state": {"method": "r²SCAN+rVV10", "program": "our DFT code", "energy_above_hull_meV_per_atom": 0, "magnetic_order": "antiferromagnetic"}, "run_times": {"this_property": ["Our DFT code, r²SCAN+rVV10 single point with Bader charges (14 atoms, 128 k-points, spin-polarised): 74 s on 16 vCPUs (AMD EPYC)."]}}